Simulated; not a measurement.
{"formula": "CaLaAsSe", "space_group": "R3m", "property": "relaxed structure and formation energy", "method": {"name": "r²SCAN+rVV10", "program": "dft"}, "notes": ["A learned potential took the relaxation's first steps, and DFT finished it. No distortion of lower symmetry was looked for, except any that an order of spins or orbitals brings, so the crystal may be unstable against one.", "The hull is built from a list of measured and predicted phases of these elements, in the same method. Most of those were relaxed by a learned potential and then loosely by DFT, which in a few left the potential's cell as it was.", "Our list of phases has no other structure of this formula, so none was compared."], "caution": "Some of these results are doubtful; see the notes after them.", "structure": {"cell": {"a": 4.316, "c": 20.843}, "sites": [["Ca", "3a", 0, 0, 0], ["La", "3a", 0, 0, 0.4926], ["As", "3a", 0, 0, 0.7477], ["Se", "3a", 0, 0, 0.2493]], "relaxed_in": "r²SCAN+rVV10", "before_relaxation": {"source": "a calculated one from the Alexandria database", "space_group": "R3m", "cell": {"a": 4.34, "c": 20.971}, "sites": [["Ca", "3a", 0, 0, 0], ["La", "3a", 0, 0, 0.4925], ["As", "3a", 0, 0, 0.7479], ["Se", "3a", 0, 0, 0.2485]]}}, "values": {"formation_energy_eV_per_atom": -2.018, "energy_above_hull_meV_per_atom": 67, "cohesive_energy_eV_per_atom": 5.07, "band_gap_eV": 1.04, "gap_is_direct": false, "least_direct_gap_eV": 1.44, "density_g_per_cm3": 4.93, "volume_Å3_per_atom": 28.01, "magnetic_order": "none", "dimensions_of_bonding": 3, "is_polar": true, "nearest_neighbours_Å": {"La–As": 2.98, "Ca–As": 3.01, "Ca–Se": 3.05}, "neighbours": {"Ca": "3 As at 3.01 Å and 3 Se at 3.05 Å [CaAs₃Se₃ octahedron]", "La": "3 As at 2.98 Å and 3 Se at 3.12 Å [LaAs₃Se₃ octahedron]", "As": "3 La at 2.98 Å and 3 Ca at 3.01 Å", "Se": "3 Ca at 3.05 Å and 3 La at 3.12 Å"}, "lowest_mixture_of_other_formulas": [{"formula": "LaAs", "space_group": "Fm-3m", "share_of_atoms": 0.5, "formation_energy_eV_per_atom": -1.834, "structure_is_from": "the Materials Project"}, {"formula": "CaSe", "space_group": "Fm-3m", "share_of_atoms": 0.5, "formation_energy_eV_per_atom": -2.337, "structure_is_from": "the Materials Project"}], "energy_above_that_mixture_meV_per_atom": 67}, "notes_on_the_results": {"notes": ["Through its 3 As and 3 Se, Ca shares edges with 6 Ca and 6 La, and corners with 6 La. Through its 3 As and 3 Se, La shares edges with 6 Ca and 6 La, and corners with 6 Ca.", "The formation energy is relative to fcc Ca, double hcp La, grey As and trigonal Se.", "No moments survive from a start with parallel spins.", "The band gap is indirect, from Γ to the zone-boundary point k = (0, 0.5, 1). The least direct gap lies at the zone-boundary point k = (0, 0.5, 1). Here k is in the reciprocal axes of the conventional cell.", "At its size, the gap in r²SCAN+rVV10 is typically 20 to 40% too narrow, by our tests, and can be under half the real one."], "on_the_method": {"known_error": "On compounds with a large volume per atom in our tests, it missed measured formation enthalpies by 0.06 eV per atom and volumes by 1.7% on average. Its competing phases and elements may have used any of our builds. Put on one zero, their energies agreed within 0.13 meV per atom in nine of ten, but about one magnetic run in fifty ended in another state."}}, "run_times": {"relaxation_and_ground_state": ["The learned potential PET-MAD, first guess at the structure, which DFT may not use (4 atoms): 12 s on 4 vCPUs (AMD EPYC).", "r²SCAN+rVV10 single point, 2 runs (4 atoms): 8 s (108 k-points, spin-polarised) and 8 s (392 k-points) on 4 vCPUs (AMD EPYC).", "r²SCAN+rVV10 relaxation (4 atoms, 108 k-points, 5 steps): 11 s on 4 vCPUs (AMD EPYC).", "r²SCAN+rVV10 single point with band energies, 2 runs (4 atoms, 108 k-points): 6 s (bands at 8 k-points) and 10 s (bands at 68 k-points) on 4 vCPUs (AMD EPYC).", "Together these used 3.7 vCPU-minutes."]}}